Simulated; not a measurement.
{"formula": "Sc5Cl8", "space_group": "C2/m", "property": "band gap", "method": {"name": "HSE06, without phonons or spin–orbit coupling", "program": "dft", "known_error": "In our tests HSE06 gave no result for about one crystal in 500."}, "notes": ["The remaining notes are on the crystal's structure and ground state.", "Without a U, r²SCAN+rVV10 can turn an insulating oxide or halide with moments into a metal.", "r²SCAN+rVV10 can give a metal moments that are too large, or that the real one lacks, and can choose the wrong order."], "caution": "The crystal's structure or ground state is in some doubt; see the notes after the results.", "values": {"band_gap_eV": null}, "structure": {"cell": {"a": 18.295, "b": 3.551, "c": 13.207, "beta": 134.86}, "sites": [["Sc", "2a", 0, 0, 0], ["Sc", "4i", 0.1239, 0, 0.6312], ["Sc", "4i", 0.4862, 0, 0.6516], ["Cl", "4i", 0.0278, 0, 0.2198], ["Cl", "4i", 0.3029, 0, 0.4239], ["Cl", "4i", 0.3247, 0, 0.1817], ["Cl", "4i", 0.3638, 0, 0.8867]], "relaxed_in": "r²SCAN+rVV10", "starting_structure": "a calculated one from the Materials Project"}, "ground_state": {"method": "r²SCAN+rVV10", "program": "dft", "energy_above_hull_meV_per_atom": 4, "band_gap_eV": 0.0, "magnetic_order": "antiferromagnetic"}, "notes_on_the_results": {"notes": ["HSE06 gave no result. It could not be settled whether the bands cross in HSE06.", "The remaining notes are on the crystal's structure and ground state.", "In its magnetic order, a distortion shifts atoms by up to 0.08 Å, which is averaged out in the structure that is given."]}, "run_times": {"this_property": ["HSE06 single point with band energies, 2 runs (52 atoms, 6 k-points, spin-polarised): 3.0 min (bands at 3 k-points) and 5.7 min (bands at 14 k-points) on 32 vCPUs (AMD EPYC)."]}}